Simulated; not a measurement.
{"formula": "LuRhPo", "space_group": "F-43m", "property": "plasma frequency and Fermi velocity", "method": {"name": "r²SCAN", "program": "The DFT code and BoltzTraP2 26.3.1", "known_error": "In our tests on 28 metals, its plasma frequencies missed the measured ones by 13% in the median and were mostly too high, most of all in the magnets Fe and FeSn, at 1.7 and 2.6 times the measured."}, "notes": ["BoltzTraP2 interpolated the bands from 624 irreducible k-points. The sums over the Fermi surface are at 300 K, without spin–orbit coupling. The plasma frequency is Drude's, unscreened. All electrons are taken to have one mean free path λ, which isn't calculated. Correlations that make electrons heavier are left out.", "The remaining notes are on the crystal's structure and ground state.", "Nearly all the compounds of Po from which the hull is built are copies of like elements' compounds, so a missing competing phase is likelier than usual."], "caution": "Some of these results are doubtful; see the notes after them.", "values": {"plasma_frequency_eV": 1.02, "rms_fermi_velocity_1e5_m_per_s": 4.49, "resistivity_times_mean_free_path_1e-16_ohm_m2": 225}, "structure": {"cell": {"a": 6.555}, "sites": [["Lu", "4a", 0, 0, 0], ["Rh", "4c", 0.25, 0.25, 0.25], ["Po", "4b", 0.5, 0.5, 0.5]], "relaxed_in": "r²SCAN", "starting_structure": "a calculated one, made by putting other elements into a structure from the Materials Project or the Crystallography Open Database, with its cell estimated from like compounds, by learned potentials and a fit to DFT's volumes"}, "ground_state": {"method": "r²SCAN", "program": "dft", "energy_above_hull_meV_per_atom": 0, "magnetic_order": "none"}, "notes_on_the_results": {"notes": ["On their own k-mesh, these sums have 0.046 states per eV and atom at the Fermi level.", "In this method it has few carriers, whose number rests on a slight overlap of the bands, so these figures are only rough."]}, "run_times": {"this_property": ["r²SCAN single point with band energies, 7 runs (3 atoms, 9×9×9 k-mesh): from 12 s (bands at 104 k-points) to 47 s (bands at 320 k-points) on 4 vCPUs (Intel Xeon), summing to 3.1 min.", "BoltzTraP2, band interpolation and Boltzmann transport, 4 runs (3 atoms, 3 bands): from 5 s (104 irreducible k-points) to 7 s (624 irreducible k-points) on 4 vCPUs (AMD EPYC), summing to 23 s.", "Together these used 14 vCPU-minutes."]}}